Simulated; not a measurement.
{"formula": "YCuTeS", "space_group": "P2_1/c", "property": "point defect", "of": {"defect": "Cu vacancy"}, "method": {"name": "HSE06 supercell at one k-point, with the atoms held where r²SCAN left them after a search in PBEsol, and corrected for its size", "program": "VASP 6.6.1, with our DFT code for the band gap and the permittivities, and pydefect 0.10.1 for the correction"}, "notes": ["Charges from +1 to −1 were calculated, in a supercell of 48 atoms whose images lie 9.7 Å apart. There, at one mean-value k-point, away from Γ, VASP relaxed five defect structures with PBEsol, and then, with r²SCAN, the best at each charge that the defect held. A relaxation stops, often at its first step in the second functional, once it is predicted to gain under 4 meV more in the first or 8 meV in the second, and that gain is counted. One that runs out of steps may have up to 50 meV left. The size correction (after Kumagai and Oba) uses a static permittivity of 20 to 37 by axis.", "A shallow level's depth isn't the hybrid's own, since the model takes its mass and permittivity from the study in r²SCAN.", "The remaining notes are on the crystal's structure and ground state.", "r²SCAN puts Cu's and Ag's filled d levels too high, so such a compound's gap is typically 0.6 to 1.1 eV too narrow, and can close.", "With spin–orbit coupling a gap in r²SCAN is usually too narrow, so it needn't be nearer the real one than the gap without."], "caution": "Some of these results are doubtful; see the notes after them.", "structure": {"cell": {"a": 6.309, "b": 7.42, "c": 7.441, "beta": 92.73}, "sites": [["Y", "4e", 0.1377, 0.0227, 0.2699], ["Cu", "4e", 0.4229, 0.6543, 0.4637], ["Te", "4e", 0.3791, 0.1115, 0.7242], ["S", "4e", 0.0774, 0.7322, 0.4993]], "relaxed_in": "r²SCAN", "starting_structure": "a guess, made by putting other elements into another crystal's structure, and relaxing or resizing it with learned potentials"}, "values": {"host_band_gap_eV": 1.13, "stable_charges": [0, -1], "transition_levels": [{"charges": "0/-1", "above_valence_band_eV": 0.01, "below_conduction_band_eV": 1.12, "kind": "shallow acceptor"}]}, "ground_state": {"method": "r²SCAN", "program": "our DFT code", "energy_above_hull_meV_per_atom": 35, "magnetic_order": "none"}, "notes_on_the_results": {"notes": ["VASP then ran HSE06 on two of the defect's structures and on the perfect cell, with the atoms held. Those are the states that were stable in r²SCAN or might become so, and the hybrid hasn't tested any other charge. The valence-band top is the perfect cell's highest level, moved by r²SCAN's step from its k-point to the true top, and the gap of 1.1 eV is HSE06's by our DFT code. These values leave out spin–orbit coupling, which narrows the ground state's gap by 0.10 eV.", "As the Fermi level rises through the gap, the defect's charge goes from 0 to −1. (0/−1) is shallow: no deeper state of its hole was found, and a hydrogen-like model with a calculated band mass of 0.52 free-electron masses binds it by roughly 0.01 eV. No positive state was found to be stable in the gap.", "Counting from the valence-band top, the study from r²SCAN's energies, in the same gap, has (0/−1) shallow, about 0.01 eV from the valence-band top by a hydrogen-like model.", "At a charge of −1, its nearest S (at first 2.28 Å away) moves by under 0.05 Å on average, its nearest Cu (at first 2.54 Å away) moves by under 0.05 Å on average, and its 3 nearest Te (at first 2.59 to 2.66 Å away) move by up to 0.1 Å outwards and 0.1 Å inwards.", "In HSE06 some of the charge is in a band at a charge of 0, so that state is left out.", "These further numbers aren't settled. A state at a charge of 0 isn't counted, since some of the charge is in a band. If it is counted, then by HSE06's own states, at 0 and −1, (0/−1) lies 0.02 eV above the valence-band top. The energy of so spread a hole depends on the cell. At its one k-point, the perfect crystal's highest filled level lies 0.19 eV below the valence-band top, and the hole gains up to 0.13 eV by exchange with itself."], "on_the_method": {"known_error": "This sort of defect wasn't checked systematically, but donors' levels deeper than 0.1 eV were 0.3 eV from measured ones on average, and anion vacancies' 0.5 eV."}}, "run_times": {"this_property": ["Our DFT code, r²SCAN single point (16 atoms, 36 k-points): 15 s on 4 vCPUs (Intel Xeon).", "Our DFT code, HSE06 single point with band energies (16 atoms, 54 k-points, bands at 1 k-point): 4.4 min on 16 vCPUs (AMD EPYC).", "Our DFT code, HSE06 single point (16 atoms, 54 k-points): 3.6 min on 16 vCPUs (AMD EPYC).", "Our DFT code, r²SCAN single point with band energies (16 atoms, 54 k-points, bands at 4 k-points): 19 s on 4 vCPUs (Intel Xeon).", "Our DFT code, r²SCAN DFPT Γ-point phonons, permittivity and Born charges with their ground state (16 atoms, 108 k-points, 441-point k-mesh for the density and further k-points of its own for the field's response): 6.4 min on 16 vCPUs (AMD EPYC).", "pydefect, finite-size charge corrections, 5 runs: 2 s each on 4 vCPUs, summing to 10 s.", "Its runs, timed or not, include those on the perfect crystal, and the semilocal search for the defect's structures."]}}